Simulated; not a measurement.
{"material": "amorphous AlGaO₃ on GaN", "family": "amorphous insulators on GaN and silicon carbide", "design": {"channel": "GaN", "host": "Ga", "guest": "Al", "share": 0.5, "nitrogen": 0}, "what": "one periodic stack of amorphous AlGaO₃ and GaN(0001), with two interfaces", "formula": "Al26Ga146H18N120O87", "method": "Quenched from the melt with the learned potential PET-MAD, and partly relaxed in r²SCAN with the channel's inner planes held. The barriers use this stack's line-up, HSE06 edges for the channel, and dielectric-dependent PBE0 edges for the vibrating glass. The channel is two mirrored halves, whose backs are capped with hydrogen and face each other across a gap.", "check_against_measurements": {"summary": "Barriers for holes were compared with 18 photoemission values from three groups, mostly of simple oxides on GaN. A change of insulator within one group's values was 0.63 eV off, against 1.03 eV for predicting no change, but among the metal oxides alone it was hardly better than predicting no change. Barriers for electrons failed the same check (1.6 eV off, no better than no change), and oxynitrides, the interface's own dipole and the other properties are unchecked.", "properties": {"barrier for holes": {"bar": "missed, with an error in a change of 0.63 eV, where 0.5 was allowed and predicting no change gives 1.03", "least_change_taken_as_resolved": "0.65 eV"}}, "failed": {"barrier for electrons": "an error in a change of 1.63 eV, against a bar of 0.50 and 1.60 for predicting no change"}}, "caveats": ["The hybrid's gaps of these glasses can miss those of real films by about 2 eV either way. Silica's is 9.9 eV against a measured 8.9 (Afanas'ev and Stesmans, 2000), and MgO's barriers on GaN are 2.3 eV for holes and 0.1 for electrons, against a measured 1.2 and 2.8 (Supardan and colleagues, 2019)."], "caution": "Some of these results are doubtful; see the notes after them.", "against_photoemission": "This very pair wasn't compared. In the check's Al₂O₃ on GaN, the insulator's conduction edge over the channel's valence edge is 0.13 eV above the median of 3 series of measurements (whose values span 0.8 eV), and the barrier for holes is within 0.1 eV of the median of 2 series of measurements (whose values span 0.8 eV). In the check's Al₀.₆₄Ti₀.₃₆O₁.₆₈ on GaN, the insulator's conduction edge over the channel's valence edge is 1.55 eV above one group's measured value, and the barrier for holes is 0.66 eV above one group's measured value. In the check's Ga₂O₃ on GaN, the insulator's conduction edge over the channel's valence edge is 0.38 eV below one group's measured value, and the barrier for holes is within 0.1 eV of one group's measured value. This design may miss by another amount.", "quench_ps": 13.8, "barriers_ev": {"electrons": 1.097, "holes": 1.576}, "r2scan_gap_at_one_k_point_ev": 2.231, "largest_force_left_ev_angstrom": 0.068, "structure_from_learned_potential": {"lattice_angstrom": [[9.567, 5.524, 0.0], [-9.567, 5.524, 0.0], [0.0, 0.0, 46.019]], "sites_fractional": [["Ga", 0.9998, 0.4955, 0.6082], ["Ga", 0.1695, 0.8239, 0.609], ["Ga", 0.9977, 0.999, 0.6108], ["Ga", 0.1681, 0.3292, 0.6088], ["Ga", 0.3324, 0.6559, 0.6106], ["Ga", 0.3272, 0.1548, 0.6077], ["Ga", 0.5024, 0.5006, 0.608], ["Ga", 0.6709, 0.8299, 0.6093], ["Ga", 0.5007, 0.9966, 0.6115], ["Ga", 0.6622, 0.3285, 0.6081], ["Ga", 0.8342, 0.6611, 0.6077], ["Ga", 0.8286, 0.1607, 0.6104], ["N", 0.1681, 0.6587, 0.5948], ["N", 0.3349, 0.9924, 0.5951], ["N", 0.1639, 0.1609, 0.595], ["N", 0.3337, 0.4947, 0.5945], ["N", 0.4998, 0.8283, 0.5982], ["N", 0.4943, 0.3275, 0.5962], ["N", 0.6692, 0.6645, 0.5942], ["N", 0.8334, 0.9986, 0.5954], ["N", 0.664, 0.1622, 0.5958], ["N", 0.8315, 0.4925, 0.5946], ["N", 0.0035, 0.8326, 0.5973], ["N", 0.9981, 0.3263, 0.5968], ["Ga", 0.1673, 0.6657, 0.5529], ["Ga", 0.334, 0.9988, 0.553], ["Ga", 0.1659, 0.1658, 0.553], ["Ga", 0.3332, 0.4997, 0.5528], ["Ga", 0.4997, 0.8327, 0.5543], ["Ga", 0.4991, 0.3328, 0.5531], ["Ga", 0.667, 0.6668, 0.5525], ["Ga", 0.8338, 0.0002, 0.5533], ["Ga", 0.6663, 0.1656, 0.5534], ["Ga", 0.8333, 0.499, 0.5526], ["Ga", 0.0011, 0.8342, 0.5538], ["Ga", 0.9995, 0.332, 0.5536], ["N", 0.0, 0.5, 0.5394], ["N", 0.1667, 0.8333, 0.5394], ["N", 0.0, 0.0, 0.5394], ["N", 0.1667, 0.3333, 0.5394], ["N", 0.3333, 0.6667, 0.5394], ["N", 0.3333, 0.1667, 0.5394], ["N", 0.5, 0.5, 0.5394], ["N", 0.6667, 0.8333, 0.5394], ["N", 0.5, 0.0, 0.5394], ["N", 0.6667, 0.3333, 0.5394], ["N", 0.8333, 0.6667, 0.5394], ["N", 0.8333, 0.1667, 0.5394], ["Ga", 0.0, 0.5, 0.4968], ["Ga", 0.1667, 0.8333, 0.4968], ["Ga", 0.0, 0.0, 0.4968], ["Ga", 0.1667, 0.3333, 0.4968], ["Ga", 0.3333, 0.6667, 0.4968], ["Ga", 0.3333, 0.1667, 0.4968], ["Ga", 0.5, 0.5, 0.4968], ["Ga", 0.6667, 0.8333, 0.4968], ["Ga", 0.5, 0.0, 0.4968], ["Ga", 0.6667, 0.3333, 0.4968], ["Ga", 0.8333, 0.6667, 0.4968], ["Ga", 0.8333, 0.1667, 0.4968], ["N", 0.1667, 0.6667, 0.4829], ["N", 0.3333, 1.0, 0.4829], ["N", 0.1667, 0.1667, 0.4829], ["N", 0.3333, 0.5, 0.4829], ["N", 0.5, 0.8333, 0.4829], ["N", 0.5, 0.3333, 0.4829], ["N", 0.6667, 0.6667, 0.4829], ["N", 0.8333, 1.0, 0.4829], ["N", 0.6667, 0.1667, 0.4829], ["N", 0.8333, 0.5, 0.4829], ["N", 0.0, 0.8333, 0.4829], ["N", 1.0, 0.3333, 0.4829], ["Ga", 0.1667, 0.6667, 0.4404], ["Ga", 0.3333, 1.0, 0.4404], ["Ga", 0.1667, 0.1667, 0.4404], ["Ga", 0.3333, 0.5, 0.4404], ["Ga", 0.5, 0.8333, 0.4404], ["Ga", 0.5, 0.3333, 0.4404], ["Ga", 0.6667, 0.6667, 0.4404], ["Ga", 0.8333, 1.0, 0.4404], ["Ga", 0.6667, 0.1667, 0.4404], ["Ga", 0.8333, 0.5, 0.4404], ["Ga", 0.0, 0.8333, 0.4404], ["Ga", 1.0, 0.3333, 0.4404], ["N", 0.0, 0.5, 0.4265], ["N", 0.1667, 0.8333, 0.4265], ["N", 0.0, 0.0, 0.4265], ["N", 0.1667, 0.3333, 0.4265], ["N", 0.3333, 0.6667, 0.4265], ["N", 0.3333, 0.1667, 0.4265], ["N", 0.5, 0.5, 0.4265], ["N", 0.6667, 0.8333, 0.4265], ["N", 0.5, 0.0, 0.4265], ["N", 0.6667, 0.3333, 0.4265], ["N", 0.8333, 0.6667, 0.4265], ["N", 0.8333, 0.1667, 0.4265], ["Ga", 0.0, 0.5, 0.3839], ["Ga", 0.1667, 0.8333, 0.3839], ["Ga", 0.0, 0.0, 0.3839], ["Ga", 0.1667, 0.3333, 0.3839], ["Ga", 0.3333, 0.6667, 0.3839], ["Ga", 0.3333, 0.1667, 0.3839], ["Ga", 0.5, 0.5, 0.3839], ["Ga", 0.6667, 0.8333, 0.3839], ["Ga", 0.5, 0.0, 0.3839], ["Ga", 0.6667, 0.3333, 0.3839], ["Ga", 0.8333, 0.6667, 0.3839], ["Ga", 0.8333, 0.1667, 0.3839], ["N", 0.1667, 0.6667, 0.37], ["N", 0.3333, 1.0, 0.37], ["N", 0.1667, 0.1667, 0.37], ["N", 0.3333, 0.5, 0.37], ["N", 0.5, 0.8333, 0.37], ["N", 0.5, 0.3333, 0.37], ["N", 0.6667, 0.6667, 0.37], ["N", 0.8333, 1.0, 0.37], ["N", 0.6667, 0.1667, 0.37], ["N", 0.8333, 0.5, 0.37], ["N", 0.0, 0.8333, 0.37], ["N", 1.0, 0.3333, 0.37], ["H", 0.3333, 1.0, 0.3479], ["H", 0.1667, 0.1667, 0.3479], ["H", 0.3333, 0.5, 0.3479], ["H", 0.5, 0.8333, 0.3479], ["H", 0.6667, 0.6667, 0.3479], ["H", 0.6667, 0.1667, 0.3479], ["H", 0.8333, 0.5, 0.3479], ["H", 0.0, 0.8333, 0.3479], ["H", 1.0, 0.3333, 0.3479], ["Ga", 0.0028, 0.5, 0.9996], ["Ga", 0.1631, 0.8264, 0.9988], ["Ga", 0.0005, 0.0002, 1.0], ["Ga", 0.168, 0.334, 0.0011], ["Ga", 0.3352, 0.6691, 0.0005], ["Ga", 0.3354, 0.1683, 0.0008], ["Ga", 0.5011, 0.5001, 0.0011], ["Ga", 0.6727, 0.8438, 0.0003], ["Ga", 0.4988, 0.0063, 0.9993], ["Ga", 0.67, 0.3363, 0.0006], ["Ga", 0.831, 0.6656, 0.9993], ["Ga", 0.8375, 0.1705, 0.001], ["N", 0.1685, 0.6663, 0.0143], ["N", 0.3287, 0.9974, 0.0131], ["N", 0.167, 0.1655, 0.014], ["N", 0.3352, 0.5028, 0.0141], ["N", 0.5018, 0.8387, 0.0133], ["N", 0.5015, 0.3339, 0.015], ["N", 0.6664, 0.6712, 0.0132], ["N", 0.8384, 0.004, 0.015], ["N", 0.6676, 0.1667, 0.0138], ["N", 0.8385, 0.5045, 0.0139], ["N", 0.9994, 0.8327, 0.0133], ["N", 0.0033, 0.3359, 0.0151], ["Ga", 0.1667, 0.6665, 0.0563], ["Ga", 0.3324, 0.9991, 0.056], ["Ga", 0.1665, 0.1662, 0.0564], ["Ga", 0.3336, 0.5006, 0.0565], ["Ga", 0.5004, 0.8343, 0.056], ["Ga", 0.5004, 0.3333, 0.0568], ["Ga", 0.667, 0.6675, 0.0561], ["Ga", 0.8344, 0.0006, 0.0568], ["Ga", 0.6668, 0.1664, 0.0562], ["Ga", 0.8346, 0.501, 0.0562], ["Ga", 0.0001, 0.8332, 0.0559], ["Ga", 0.0005, 0.334, 0.0568], ["N", 0.0, 0.5, 0.0703], ["N", 0.1667, 0.8333, 0.0703], ["N", 0.0, 0.0, 0.0703], ["N", 0.1667, 0.3333, 0.0703], ["N", 0.3333, 0.6667, 0.0703], ["N", 0.3333, 0.1667, 0.0703], ["N", 0.5, 0.5, 0.0703], ["N", 0.6667, 0.8333, 0.0703], ["N", 0.5, 0.0, 0.0703], ["N", 0.6667, 0.3333, 0.0703], ["N", 0.8333, 0.6667, 0.0703], ["N", 0.8333, 0.1667, 0.0703], ["Ga", 0.0, 0.5, 0.1129], ["Ga", 0.1667, 0.8333, 0.1129], ["Ga", 0.0, 0.0, 0.1129], ["Ga", 0.1667, 0.3333, 0.1129], ["Ga", 0.3333, 0.6667, 0.1129], ["Ga", 0.3333, 0.1667, 0.1129], ["Ga", 0.5, 0.5, 0.1129], ["Ga", 0.6667, 0.8333, 0.1129], ["Ga", 0.5, 0.0, 0.1129], ["Ga", 0.6667, 0.3333, 0.1129], ["Ga", 0.8333, 0.6667, 0.1129], ["Ga", 0.8333, 0.1667, 0.1129], ["N", 0.1667, 0.6667, 0.1268], ["N", 0.3333, 1.0, 0.1268], ["N", 0.1667, 0.1667, 0.1268], ["N", 0.3333, 0.5, 0.1268], ["N", 0.5, 0.8333, 0.1268], ["N", 0.5, 0.3333, 0.1268], ["N", 0.6667, 0.6667, 0.1268], ["N", 0.8333, 1.0, 0.1268], ["N", 0.6667, 0.1667, 0.1268], ["N", 0.8333, 0.5, 0.1268], ["N", 0.0, 0.8333, 0.1268], ["N", 1.0, 0.3333, 0.1268], ["Ga", 0.1667, 0.6667, 0.1693], ["Ga", 0.3333, 1.0, 0.1693], ["Ga", 0.1667, 0.1667, 0.1693], ["Ga", 0.3333, 0.5, 0.1693], ["Ga", 0.5, 0.8333, 0.1693], ["Ga", 0.5, 0.3333, 0.1693], ["Ga", 0.6667, 0.6667, 0.1693], ["Ga", 0.8333, 1.0, 0.1693], ["Ga", 0.6667, 0.1667, 0.1693], ["Ga", 0.8333, 0.5, 0.1693], ["Ga", 0.0, 0.8333, 0.1693], ["Ga", 1.0, 0.3333, 0.1693], ["N", 0.0, 0.5, 0.1832], ["N", 0.1667, 0.8333, 0.1832], ["N", 0.0, 0.0, 0.1832], ["N", 0.1667, 0.3333, 0.1832], ["N", 0.3333, 0.6667, 0.1832], ["N", 0.3333, 0.1667, 0.1832], ["N", 0.5, 0.5, 0.1832], ["N", 0.6667, 0.8333, 0.1832], ["N", 0.5, 0.0, 0.1832], ["N", 0.6667, 0.3333, 0.1832], ["N", 0.8333, 0.6667, 0.1832], ["N", 0.8333, 0.1667, 0.1832], ["Ga", 0.0, 0.5, 0.2257], ["Ga", 0.1667, 0.8333, 0.2257], ["Ga", 0.0, 0.0, 0.2257], ["Ga", 0.1667, 0.3333, 0.2257], ["Ga", 0.3333, 0.6667, 0.2257], ["Ga", 0.3333, 0.1667, 0.2257], ["Ga", 0.5, 0.5, 0.2257], ["Ga", 0.6667, 0.8333, 0.2257], ["Ga", 0.5, 0.0, 0.2257], ["Ga", 0.6667, 0.3333, 0.2257], ["Ga", 0.8333, 0.6667, 0.2257], ["Ga", 0.8333, 0.1667, 0.2257], ["N", 0.1667, 0.6667, 0.2397], ["N", 0.3333, 1.0, 0.2397], ["N", 0.1667, 0.1667, 0.2397], ["N", 0.3333, 0.5, 0.2397], ["N", 0.5, 0.8333, 0.2397], ["N", 0.5, 0.3333, 0.2397], ["N", 0.6667, 0.6667, 0.2397], ["N", 0.8333, 1.0, 0.2397], ["N", 0.6667, 0.1667, 0.2397], ["N", 0.8333, 0.5, 0.2397], ["N", 0.0, 0.8333, 0.2397], ["N", 1.0, 0.3333, 0.2397], ["H", 0.3333, 1.0, 0.2618], ["H", 0.1667, 0.1667, 0.2618], ["H", 0.3333, 0.5, 0.2618], ["H", 0.5, 0.8333, 0.2618], ["H", 0.6667, 0.6667, 0.2618], ["H", 0.6667, 0.1667, 0.2618], ["H", 0.8333, 0.5, 0.2618], ["H", 0.0, 0.8333, 0.2618], ["H", 1.0, 0.3333, 0.2618], ["O", 0.7562, 0.9982, 0.7041], ["Al", 0.4297, 0.7241, 0.7786], ["O", 0.2614, 0.935, 0.8049], ["Al", 0.5154, 0.2029, 0.735], ["O", 0.3734, 0.3148, 0.6801], ["Al", 0.5231, 0.3549, 0.8867], ["O", 0.8606, 0.7833, 0.6979], ["Ga", 0.8397, 0.4936, 0.6684], ["O", 0.2529, 0.6428, 0.8317], ["O", 0.5938, 0.6871, 0.9175], ["O", 0.3164, 0.5498, 0.7604], ["Al", 0.2624, 0.3015, 0.7216], ["Ga", 0.9913, 0.8228, 0.9436], ["O", 0.678, 0.4914, 0.6914], ["Al", 0.1829, 0.1675, 0.6649], ["Ga", 0.509, 0.8573, 0.9465], ["Al", 0.8901, 0.0162, 0.7881], ["O", 0.9415, 0.4575, 0.853], ["O", 0.5181, 0.868, 0.9081], ["Ga", 0.1865, 0.8303, 0.7719], ["O", 0.5313, 0.3419, 0.8003], ["O", 0.8003, 0.9555, 0.9055], ["Ga", 0.2007, 0.0452, 0.7244], ["O", 0.0037, 0.0434, 0.6508], ["Al", 0.6706, 0.4862, 0.775], ["Ga", 0.465, 0.601, 0.7314], ["O", 0.9968, 0.9269, 0.7999], ["Ga", 0.6681, 0.1709, 0.6725], ["Al", 0.7248, 0.923, 0.7387], ["O", 0.6538, 0.3204, 0.861], ["O", 0.6846, 0.9061, 0.9616], ["O", 0.5058, 0.6606, 0.8084], ["Al", 0.8128, 0.3275, 0.8737], ["O", 0.7909, 0.4349, 0.7952], ["O", 0.5215, 0.1804, 0.6958], ["Ga", 0.6893, 0.7486, 0.823], ["O", 0.3419, 0.8941, 0.8626], ["O", 0.0922, 0.8791, 0.7445], ["O", 0.996, 0.1884, 0.9176], ["O", 0.0631, 0.4432, 0.8015], ["Al", 0.6943, 0.3425, 0.9265], ["O", 0.6447, 0.1372, 0.8156], ["Ga", 0.5984, 0.0451, 0.7796], ["O", 0.2358, 0.152, 0.8297], ["O", 0.961, 0.5968, 0.6997], ["O", 0.1571, 0.4685, 0.9176], ["O", 0.232, 0.6751, 0.7038], ["Ga", 0.6635, 0.3136, 0.8215], ["Al", 0.9058, 0.1142, 0.8864], ["Al", 0.5389, 0.3341, 0.6776], ["O", 0.9846, 0.8056, 0.9044], ["O", 0.0829, 0.8688, 0.8544], ["Ga", 0.6509, 0.5882, 0.9367], ["O", 0.5647, 0.5239, 0.7487], ["Al", 0.3201, 0.9745, 0.6648], ["O", 0.7865, 0.1261, 0.6501], ["Ga", 0.3353, 0.8407, 0.8256], ["O", 0.817, 0.6771, 0.9588], ["Al", 0.1397, 0.9691, 0.8227], ["O", 0.8106, 0.3322, 0.6921], ["O", 0.3575, 0.3514, 0.9085], ["O", 0.0018, 0.5138, 0.6481], ["Ga", 0.7172, 0.629, 0.7217], ["O", 0.201, 0.3232, 0.6482], ["O", 0.9726, 0.9722, 0.959], ["O", 0.5497, 0.7852, 0.7487], ["O", 0.2539, 0.9972, 0.9153], ["Ga", 0.1711, 0.6345, 0.6673], ["O", 0.7633, 0.9402, 0.8166], ["O", 0.6709, 0.3537, 0.7452], ["O", 0.3465, 0.1847, 0.9603], ["O", 0.9959, 0.0629, 0.8622], ["Al", 0.6414, 0.8115, 0.8908], ["O", 0.5631, 0.8524, 0.8583], ["O", 0.6837, 0.3515, 0.9626], ["O", 0.2903, 0.3963, 0.8126], ["Al", 0.3492, 0.4693, 0.6671], ["O", 0.2774, 0.7409, 0.7638], ["Ga", 0.9309, 0.8677, 0.8725], ["O", 0.8034, 0.1599, 0.8646], ["Ga", 0.6913, 0.6717, 0.6671], ["O", 0.8844, 0.1839, 0.9624], ["Al", 0.8611, 0.032, 0.9424], ["O", 0.0004, 0.4798, 0.7493], ["Al", 0.9667, 0.5155, 0.7861], ["Al", 0.1058, 0.2018, 0.8378], ["Al", 0.9013, 0.7682, 0.7769], ["Al", 0.4003, 0.0912, 0.9355], ["O", 0.7187, 0.8335, 0.648], ["Al", 0.391, 0.3164, 0.8225], ["Ga", 0.1803, 0.8625, 0.8887], ["O", 0.8425, 0.8837, 0.7582], ["O", 0.5972, 0.6778, 0.701], ["Ga", 0.0203, 0.7804, 0.7062], ["O", 0.3454, 0.7011, 0.9601], ["O", 0.2785, 0.0944, 0.6466], ["O", 0.2153, 0.8074, 0.6476], ["O", 0.4931, 0.0204, 0.6521], ["O", 0.832, 0.6194, 0.7497], ["O", 0.475, 0.0056, 0.9583], ["O", 0.0179, 0.1815, 0.8044], ["Al", 0.0925, 0.4791, 0.8396], ["O", 0.3043, 0.5991, 0.6498], ["O", 0.1395, 0.358, 0.8583], ["Ga", 0.15, 0.3518, 0.7836], ["O", 0.8171, 0.6304, 0.6468], ["Ga", 0.1915, 0.5876, 0.7379], ["O", 0.7451, 0.7656, 0.8624], ["O", 0.1363, 0.1429, 0.7023], ["O", 0.2218, 0.7257, 0.9028], ["O", 0.7472, 0.6565, 0.7984], ["O", 0.2041, 0.9304, 0.695], ["Ga", 0.6783, 0.0177, 0.8393], ["Ga", 0.1752, 0.6337, 0.9382], ["O", 0.1852, 0.3277, 0.9611], ["O", 0.6519, 0.3228, 0.6489], ["Ga", 0.2644, 0.4365, 0.8929], ["O", 0.1509, 0.2722, 0.7506], ["O", 0.7606, 0.056, 0.7657], ["O", 0.0372, 0.4846, 0.9607], ["O", 0.3549, 0.209, 0.736], ["O", 0.6682, 0.4762, 0.9093], ["Ga", 0.8448, 0.4387, 0.7264], ["O", 0.8312, 0.3322, 0.911], ["O", 0.4847, 0.0579, 0.754], ["O", 0.3147, 0.4718, 0.7062], ["O", 0.523, 0.2198, 0.9118], ["Ga", 0.8309, 0.9971, 0.6699], ["Al", 0.0316, 0.3315, 0.9415], ["Ga", 0.3774, 0.5635, 0.8362], ["O", 0.4799, 0.8776, 0.8005], ["Al", 0.3865, 0.781, 0.8823], ["O", 0.5151, 0.5343, 0.6478], ["O", 0.1177, 0.7765, 0.9597], ["O", 0.0205, 0.6955, 0.7885], ["Al", 0.3373, 0.3321, 0.9466], ["O", 0.3808, 0.6082, 0.8751], ["O", 0.4563, 0.4002, 0.8555], ["O", 0.492, 0.4802, 0.961]]}, "structure_after_r2scan": {"lattice_angstrom": [[9.567, 5.524, 0.0], [-9.567, 5.524, 0.0], [0.0, 0.0, 46.019]], "sites_fractional": [["Ga", 0.0006, 0.4986, 0.6085], ["Ga", 0.1704, 0.827, 0.6089], ["Ga", 0.9994, 0.0028, 0.6114], ["Ga", 0.1683, 0.3326, 0.6088], ["Ga", 0.3334, 0.6588, 0.6107], ["Ga", 0.3274, 0.157, 0.6076], ["Ga", 0.504, 0.5045, 0.608], ["Ga", 0.6722, 0.8335, 0.6094], ["Ga", 0.5019, 0.0004, 0.6119], ["Ga", 0.6642, 0.3316, 0.6084], ["Ga", 0.8351, 0.6643, 0.608], ["Ga", 0.8295, 0.1641, 0.6106], ["N", 0.169, 0.6614, 0.5948], ["N", 0.3361, 0.995, 0.595], ["N", 0.1647, 0.1643, 0.595], ["N", 0.3346, 0.4975, 0.5945], ["N", 0.5009, 0.8316, 0.5983], ["N", 0.4959, 0.3304, 0.5965], ["N", 0.671, 0.6683, 0.5942], ["N", 0.8351, 0.0022, 0.5955], ["N", 0.6649, 0.1651, 0.5959], ["N", 0.8327, 0.4959, 0.5948], ["N", 0.0045, 0.8358, 0.5974], ["N", 0.9984, 0.3297, 0.5967], ["Ga", 0.1674, 0.666, 0.553], ["Ga", 0.3343, 0.9991, 0.553], ["Ga", 0.1658, 0.1662, 0.5531], ["Ga", 0.3333, 0.5, 0.5528], ["Ga", 0.4998, 0.8332, 0.5544], ["Ga", 0.4993, 0.3331, 0.5533], ["Ga", 0.6673, 0.6673, 0.5526], ["Ga", 0.8341, 0.0007, 0.5535], ["Ga", 0.6662, 0.1658, 0.5535], ["Ga", 0.8334, 0.4994, 0.5528], ["Ga", 0.0011, 0.8348, 0.554], ["Ga", 0.9995, 0.3324, 0.5537], ["N", 0.0, 0.5, 0.5394], ["N", 0.1667, 0.8333, 0.5394], ["N", 0.0, 0.0, 0.5394], ["N", 0.1667, 0.3333, 0.5394], ["N", 0.3333, 0.6667, 0.5394], ["N", 0.3333, 0.1667, 0.5394], ["N", 0.5, 0.5, 0.5394], ["N", 0.6667, 0.8333, 0.5394], ["N", 0.5, 0.0, 0.5394], ["N", 0.6667, 0.3333, 0.5394], ["N", 0.8333, 0.6667, 0.5394], ["N", 0.8333, 0.1667, 0.5394], ["Ga", 0.0, 0.5, 0.4968], ["Ga", 0.1667, 0.8333, 0.4968], ["Ga", 0.0, 0.0, 0.4968], ["Ga", 0.1667, 0.3333, 0.4968], ["Ga", 0.3333, 0.6667, 0.4968], ["Ga", 0.3333, 0.1667, 0.4968], ["Ga", 0.5, 0.5, 0.4968], ["Ga", 0.6667, 0.8333, 0.4968], ["Ga", 0.5, 0.0, 0.4968], ["Ga", 0.6667, 0.3333, 0.4968], ["Ga", 0.8333, 0.6667, 0.4968], ["Ga", 0.8333, 0.1667, 0.4968], ["N", 0.1667, 0.6667, 0.4829], ["N", 0.3333, 1.0, 0.4829], ["N", 0.1667, 0.1667, 0.4829], ["N", 0.3333, 0.5, 0.4829], ["N", 0.5, 0.8333, 0.4829], ["N", 0.5, 0.3333, 0.4829], ["N", 0.6667, 0.6667, 0.4829], ["N", 0.8333, 1.0, 0.4829], ["N", 0.6667, 0.1667, 0.4829], ["N", 0.8333, 0.5, 0.4829], ["N", 0.0, 0.8333, 0.4829], ["N", 1.0, 0.3333, 0.4829], ["Ga", 0.1667, 0.6667, 0.4404], ["Ga", 0.3333, 1.0, 0.4404], ["Ga", 0.1667, 0.1667, 0.4404], ["Ga", 0.3333, 0.5, 0.4404], ["Ga", 0.5, 0.8333, 0.4404], ["Ga", 0.5, 0.3333, 0.4404], ["Ga", 0.6667, 0.6667, 0.4404], ["Ga", 0.8333, 1.0, 0.4404], ["Ga", 0.6667, 0.1667, 0.4404], ["Ga", 0.8333, 0.5, 0.4404], ["Ga", 0.0, 0.8333, 0.4404], ["Ga", 1.0, 0.3333, 0.4404], ["N", 0.0, 0.5, 0.4265], ["N", 0.1667, 0.8333, 0.4265], ["N", 0.0, 0.0, 0.4265], ["N", 0.1667, 0.3333, 0.4265], ["N", 0.3333, 0.6667, 0.4265], ["N", 0.3333, 0.1667, 0.4265], ["N", 0.5, 0.5, 0.4265], ["N", 0.6667, 0.8333, 0.4265], ["N", 0.5, 0.0, 0.4265], ["N", 0.6667, 0.3333, 0.4265], ["N", 0.8333, 0.6667, 0.4265], ["N", 0.8333, 0.1667, 0.4265], ["Ga", 0.0, 0.5, 0.3839], ["Ga", 0.1667, 0.8333, 0.3839], ["Ga", 0.0, 0.0, 0.3839], ["Ga", 0.1667, 0.3333, 0.3839], ["Ga", 0.3333, 0.6667, 0.3839], ["Ga", 0.3333, 0.1667, 0.3839], ["Ga", 0.5, 0.5, 0.3839], ["Ga", 0.6667, 0.8333, 0.3839], ["Ga", 0.5, 0.0, 0.3839], ["Ga", 0.6667, 0.3333, 0.3839], ["Ga", 0.8333, 0.6667, 0.3839], ["Ga", 0.8333, 0.1667, 0.3839], ["N", 0.1667, 0.6667, 0.37], ["N", 0.3333, 1.0, 0.37], ["N", 0.1667, 0.1667, 0.37], ["N", 0.3333, 0.5, 0.37], ["N", 0.5, 0.8333, 0.37], ["N", 0.5, 0.3333, 0.37], ["N", 0.6667, 0.6667, 0.37], ["N", 0.8333, 1.0, 0.37], ["N", 0.6667, 0.1667, 0.37], ["N", 0.8333, 0.5, 0.37], ["N", 0.0, 0.8333, 0.37], ["N", 1.0, 0.3333, 0.37], ["H", 0.3333, 1.0, 0.3479], ["H", 0.1667, 0.1667, 0.3479], ["H", 0.3333, 0.5, 0.3479], ["H", 0.5, 0.8333, 0.3479], ["H", 0.6667, 0.6667, 0.3479], ["H", 0.6667, 0.1667, 0.3479], ["H", 0.8333, 0.5, 0.3479], ["H", 0.0, 0.8333, 0.3479], ["H", 1.0, 0.3333, 0.3479], ["Ga", 0.0013, 0.5005, 0.9996], ["Ga", 0.1603, 0.8265, 0.9988], ["Ga", 0.998, 0.0007, 0.9999], ["Ga", 0.1662, 0.3345, 0.0016], ["Ga", 0.3326, 0.6696, 0.0004], ["Ga", 0.3335, 0.1694, 0.0009], ["Ga", 0.4999, 0.5012, 0.0012], ["Ga", 0.6701, 0.8451, 0.0003], ["Ga", 0.4966, 0.0073, 0.9992], ["Ga", 0.6673, 0.3363, 0.0008], ["Ga", 0.8292, 0.6665, 0.999], ["Ga", 0.8359, 0.1714, 0.0012], ["N", 0.1665, 0.667, 0.0143], ["N", 0.3266, 0.9981, 0.0131], ["N", 0.165, 0.1657, 0.0141], ["N", 0.3339, 0.5038, 0.0142], ["N", 0.4994, 0.8393, 0.0133], ["N", 0.4996, 0.3349, 0.0152], ["N", 0.6653, 0.6726, 0.0131], ["N", 0.8365, 0.0044, 0.015], ["N", 0.6659, 0.1671, 0.0138], ["N", 0.8364, 0.5048, 0.0136], ["N", 0.9973, 0.8333, 0.0132], ["N", 0.0019, 0.3369, 0.0153], ["Ga", 0.1664, 0.6666, 0.0563], ["Ga", 0.3321, 0.9992, 0.0559], ["Ga", 0.1661, 0.166, 0.0564], ["Ga", 0.3334, 0.5008, 0.0565], ["Ga", 0.5, 0.8344, 0.056], ["Ga", 0.5001, 0.3334, 0.0569], ["Ga", 0.6669, 0.6678, 0.056], ["Ga", 0.8341, 0.0007, 0.0567], ["Ga", 0.6665, 0.1664, 0.0562], ["Ga", 0.8344, 0.5011, 0.056], ["Ga", 0.9998, 0.8333, 0.0558], ["Ga", 0.0003, 0.3341, 0.0568], ["N", 0.0, 0.5, 0.0703], ["N", 0.1667, 0.8333, 0.0703], ["N", 0.0, 0.0, 0.0703], ["N", 0.1667, 0.3333, 0.0703], ["N", 0.3333, 0.6667, 0.0703], ["N", 0.3333, 0.1667, 0.0703], ["N", 0.5, 0.5, 0.0703], ["N", 0.6667, 0.8333, 0.0703], ["N", 0.5, 0.0, 0.0703], ["N", 0.6667, 0.3333, 0.0703], ["N", 0.8333, 0.6667, 0.0703], ["N", 0.8333, 0.1667, 0.0703], ["Ga", 0.0, 0.5, 0.1129], ["Ga", 0.1667, 0.8333, 0.1129], ["Ga", 0.0, 0.0, 0.1129], ["Ga", 0.1667, 0.3333, 0.1129], ["Ga", 0.3333, 0.6667, 0.1129], ["Ga", 0.3333, 0.1667, 0.1129], ["Ga", 0.5, 0.5, 0.1129], ["Ga", 0.6667, 0.8333, 0.1129], ["Ga", 0.5, 0.0, 0.1129], ["Ga", 0.6667, 0.3333, 0.1129], ["Ga", 0.8333, 0.6667, 0.1129], ["Ga", 0.8333, 0.1667, 0.1129], ["N", 0.1667, 0.6667, 0.1268], ["N", 0.3333, 1.0, 0.1268], ["N", 0.1667, 0.1667, 0.1268], ["N", 0.3333, 0.5, 0.1268], ["N", 0.5, 0.8333, 0.1268], ["N", 0.5, 0.3333, 0.1268], ["N", 0.6667, 0.6667, 0.1268], ["N", 0.8333, 1.0, 0.1268], ["N", 0.6667, 0.1667, 0.1268], ["N", 0.8333, 0.5, 0.1268], ["N", 0.0, 0.8333, 0.1268], ["N", 1.0, 0.3333, 0.1268], ["Ga", 0.1667, 0.6667, 0.1693], ["Ga", 0.3333, 1.0, 0.1693], ["Ga", 0.1667, 0.1667, 0.1693], ["Ga", 0.3333, 0.5, 0.1693], ["Ga", 0.5, 0.8333, 0.1693], ["Ga", 0.5, 0.3333, 0.1693], ["Ga", 0.6667, 0.6667, 0.1693], ["Ga", 0.8333, 1.0, 0.1693], ["Ga", 0.6667, 0.1667, 0.1693], ["Ga", 0.8333, 0.5, 0.1693], ["Ga", 0.0, 0.8333, 0.1693], ["Ga", 1.0, 0.3333, 0.1693], ["N", 0.0, 0.5, 0.1832], ["N", 0.1667, 0.8333, 0.1832], ["N", 0.0, 0.0, 0.1832], ["N", 0.1667, 0.3333, 0.1832], ["N", 0.3333, 0.6667, 0.1832], ["N", 0.3333, 0.1667, 0.1832], ["N", 0.5, 0.5, 0.1832], ["N", 0.6667, 0.8333, 0.1832], ["N", 0.5, 0.0, 0.1832], ["N", 0.6667, 0.3333, 0.1832], ["N", 0.8333, 0.6667, 0.1832], ["N", 0.8333, 0.1667, 0.1832], ["Ga", 0.0, 0.5, 0.2257], ["Ga", 0.1667, 0.8333, 0.2257], ["Ga", 0.0, 0.0, 0.2257], ["Ga", 0.1667, 0.3333, 0.2257], ["Ga", 0.3333, 0.6667, 0.2257], ["Ga", 0.3333, 0.1667, 0.2257], ["Ga", 0.5, 0.5, 0.2257], ["Ga", 0.6667, 0.8333, 0.2257], ["Ga", 0.5, 0.0, 0.2257], ["Ga", 0.6667, 0.3333, 0.2257], ["Ga", 0.8333, 0.6667, 0.2257], ["Ga", 0.8333, 0.1667, 0.2257], ["N", 0.1667, 0.6667, 0.2397], ["N", 0.3333, 1.0, 0.2397], ["N", 0.1667, 0.1667, 0.2397], ["N", 0.3333, 0.5, 0.2397], ["N", 0.5, 0.8333, 0.2397], ["N", 0.5, 0.3333, 0.2397], ["N", 0.6667, 0.6667, 0.2397], ["N", 0.8333, 1.0, 0.2397], ["N", 0.6667, 0.1667, 0.2397], ["N", 0.8333, 0.5, 0.2397], ["N", 0.0, 0.8333, 0.2397], ["N", 1.0, 0.3333, 0.2397], ["H", 0.3333, 1.0, 0.2618], ["H", 0.1667, 0.1667, 0.2618], ["H", 0.3333, 0.5, 0.2618], ["H", 0.5, 0.8333, 0.2618], ["H", 0.6667, 0.6667, 0.2618], ["H", 0.6667, 0.1667, 0.2618], ["H", 0.8333, 0.5, 0.2618], ["H", 0.0, 0.8333, 0.2618], ["H", 1.0, 0.3333, 0.2618], ["O", 0.757, 0.0153, 0.7038], ["Al", 0.4277, 0.7413, 0.7776], ["O", 0.2578, 0.9518, 0.8054], ["Al", 0.5164, 0.2221, 0.7355], ["O", 0.3791, 0.3172, 0.6736], ["Al", 0.5156, 0.3567, 0.8867], ["O", 0.86, 0.7962, 0.6977], ["Ga", 0.8428, 0.5034, 0.6687], ["O", 0.2491, 0.6606, 0.8341], ["O", 0.5915, 0.6943, 0.9177], ["O", 0.3156, 0.5663, 0.7592], ["Al", 0.2489, 0.31, 0.7244], ["Ga", 0.9898, 0.8262, 0.9431], ["O", 0.6778, 0.5014, 0.6918], ["Al", 0.1882, 0.1776, 0.6644], ["Ga", 0.5046, 0.8594, 0.9464], ["Al", 0.8854, 0.0314, 0.788], ["O", 0.9391, 0.4733, 0.855], ["O", 0.5067, 0.8677, 0.908], ["Ga", 0.1834, 0.8476, 0.7724], ["O", 0.5267, 0.3578, 0.8006], ["O", 0.7901, 0.963, 0.9056], ["Ga", 0.2113, 0.0586, 0.7231], ["O", 0.0054, 0.0509, 0.6512], ["Al", 0.6682, 0.5029, 0.7756], ["Ga", 0.4624, 0.6135, 0.7305], ["O", 0.9923, 0.9429, 0.7998], ["Ga", 0.6733, 0.1792, 0.6739], ["Al", 0.7221, 0.9385, 0.7385], ["O", 0.6481, 0.329, 0.8612], ["O", 0.6803, 0.9106, 0.9618], ["O", 0.5009, 0.6782, 0.8078], ["Al", 0.8074, 0.3378, 0.874], ["O", 0.7879, 0.4531, 0.7964], ["O", 0.5271, 0.194, 0.697], ["Ga", 0.6834, 0.7637, 0.8227], ["O", 0.3366, 0.9081, 0.8633], ["O", 0.0949, 0.8972, 0.7441], ["O", 0.9928, 0.1923, 0.9178], ["O", 0.061, 0.4632, 0.8029], ["Al", 0.6822, 0.3392, 0.9267], ["O", 0.6401, 0.1518, 0.8155], ["Ga", 0.5942, 0.0609, 0.7795], ["O", 0.2268, 0.1661, 0.8296], ["O", 0.9633, 0.6106, 0.7003], ["O", 0.159, 0.473, 0.9179], ["O", 0.2356, 0.6752, 0.7037], ["Ga", 0.6574, 0.3277, 0.8217], ["Al", 0.8972, 0.1222, 0.8869], ["Al", 0.5444, 0.3423, 0.677], ["O", 0.9734, 0.8071, 0.904], ["O", 0.0769, 0.881, 0.8543], ["Ga", 0.6478, 0.5933, 0.9364], ["O", 0.5637, 0.5397, 0.749], ["Al", 0.318, 0.9773, 0.664], ["O", 0.7896, 0.136, 0.6505], ["Ga", 0.3338, 0.8594, 0.8259], ["O", 0.814, 0.6791, 0.9586], ["Al", 0.1337, 0.9831, 0.8229], ["O", 0.8141, 0.3441, 0.6933], ["O", 0.3539, 0.3553, 0.9086], ["O", 0.0024, 0.5205, 0.6485], ["Ga", 0.7146, 0.6408, 0.7217], ["O", 0.1948, 0.3301, 0.6483], ["O", 0.9674, 0.973, 0.959], ["O", 0.5473, 0.8012, 0.7478], ["O", 0.2381, 0.9921, 0.9175], ["Ga", 0.1729, 0.6391, 0.6674], ["O", 0.7587, 0.9547, 0.8164], ["O", 0.6721, 0.3704, 0.7462], ["O", 0.3424, 0.1874, 0.9605], ["O", 0.9871, 0.0707, 0.8627], ["Al", 0.6316, 0.8165, 0.8907], ["O", 0.5569, 0.8658, 0.858], ["O", 0.6691, 0.3411, 0.9628], ["O", 0.2889, 0.4145, 0.812], ["Al", 0.351, 0.4727, 0.6662], ["O", 0.272, 0.7555, 0.7641], ["Ga", 0.922, 0.8743, 0.8726], ["O", 0.8008, 0.1721, 0.8643], ["Ga", 0.6914, 0.6812, 0.667], ["O", 0.885, 0.1867, 0.9629], ["Al", 0.857, 0.0351, 0.9423], ["O", 0.9969, 0.4966, 0.7507], ["Al", 0.9632, 0.5339, 0.7872], ["Al", 0.0948, 0.2107, 0.8388], ["Al", 0.8965, 0.784, 0.777], ["Al", 0.3916, 0.0907, 0.9358], ["O", 0.721, 0.8437, 0.6482], ["Al", 0.3842, 0.3296, 0.8226], ["Ga", 0.1714, 0.8673, 0.8886], ["O", 0.8393, 0.8996, 0.7582], ["O", 0.5975, 0.6907, 0.7008], ["Ga", 0.0188, 0.7938, 0.7066], ["O", 0.3408, 0.7037, 0.9602], ["O", 0.2679, 0.0885, 0.6456], ["O", 0.2151, 0.8101, 0.6477], ["O", 0.4936, 0.0296, 0.6524], ["O", 0.8324, 0.6377, 0.7497], ["O", 0.4682, 0.0061, 0.9583], ["O", 0.0095, 0.1962, 0.8053], ["Al", 0.0889, 0.4948, 0.8412], ["O", 0.3057, 0.6048, 0.6499], ["O", 0.1362, 0.3705, 0.8583], ["Ga", 0.1398, 0.3649, 0.7851], ["O", 0.8175, 0.6378, 0.6471], ["Ga", 0.1855, 0.6017, 0.7389], ["O", 0.7364, 0.775, 0.862], ["O", 0.143, 0.1568, 0.7021], ["O", 0.2116, 0.727, 0.9018], ["O", 0.7429, 0.6718, 0.7985], ["O", 0.2085, 0.9377, 0.6951], ["Ga", 0.6737, 0.0315, 0.8392], ["Ga", 0.1711, 0.6363, 0.9378], ["O", 0.184, 0.33, 0.9616], ["O", 0.6599, 0.3318, 0.6493], ["Ga", 0.2671, 0.4453, 0.8924], ["O", 0.133, 0.2872, 0.7513], ["O", 0.7556, 0.0702, 0.7657], ["O", 0.0359, 0.4857, 0.9608], ["O", 0.3543, 0.2279, 0.7362], ["O", 0.6592, 0.4753, 0.91], ["Ga", 0.8442, 0.4534, 0.7268], ["O", 0.8196, 0.3321, 0.9111], ["O", 0.4777, 0.0752, 0.7548], ["O", 0.3227, 0.4708, 0.7054], ["O", 0.5112, 0.2174, 0.9113], ["Ga", 0.8333, 0.0065, 0.67], ["Al", 0.0351, 0.3347, 0.9421], ["Ga", 0.3718, 0.5806, 0.8352], ["O", 0.4744, 0.8927, 0.8001], ["Al", 0.3776, 0.7876, 0.8814], ["O", 0.5182, 0.5503, 0.6471], ["O", 0.1109, 0.7739, 0.9598], ["O", 0.0171, 0.7139, 0.7891], ["Al", 0.3356, 0.3359, 0.9466], ["O", 0.382, 0.6182, 0.8747], ["O", 0.4483, 0.4035, 0.8561], ["O", 0.4894, 0.4841, 0.9611]]}, "definitions": "The barrier for holes is the channel's valence edge less the insulator's, and that for electrons is the insulator's conduction edge less the channel's. By our own rule, the glass's valence edge passes over one filled level for every 20 anions, which in oxides usually puts it 0.2 to 0.7 eV under the highest, and with nitrogen can put it further. Its conduction edge passes over up to as many empty levels that are spread over fewer than ten atoms.", "notes_on_the_results": {"known_limit": "Against 12 measured cases on GaN and SiC, ten of this method's conduction edges were within about 0.8 eV, as often high as low. MgO's was about 3 eV too low, and that of an oxide of Al and Ti 1.5 eV too high. So a change in the barrier for electrons between insulators was no better than predicting none. "}, "run_times": ["r²SCAN and HSE06 on the channel's crystal (4 atoms): 11 s on 16 vCPUs (Intel Xeon).", "melt, quench and vibrations of the glass with PET-MAD, 6 runs (125 atoms): 2,563 to 3,198 s each on 4 vCPUs (AMD EPYC).", "r²SCAN relaxation of the glass in the DFT code, 6 runs (125 atoms): 83 to 258 s each on 16 vCPUs (AMD EPYC).", "levels of the glass in the DFT code, once with HSE06 and twice with dielectric-dependent PBE0, 6 runs (125 atoms): 264 to 330 s each on 16 vCPUs (AMD EPYC).", "melt and quench of the insulator on the channel with PET-MAD, 10 runs (307 atoms): 721 to 1,979 s each on 16 vCPUs (AMD EPYC, Intel Xeon).", "r²SCAN relaxation of the stack in the DFT code, 10 runs (397 atoms): 374 to 680 s each on 16 vCPUs (AMD EPYC, Intel Xeon)."]}